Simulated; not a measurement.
{"formula": "BaIrAl2", "space_group": "R3m", "property": "optical response and colour of a metal", "method": {"name": "r²SCAN", "program": "dft", "known_error": "In our tests on 21 metals, its reflectance near 633 nm missed the measured one by 4 percentage points in the median, but by 19 to 28 in copper, TiN and AuAl₂, and in an earlier test by 38 in VN."}, "notes": ["The spectrum is that of independent particles, without local fields or spin–orbit coupling. The free electrons' damping isn't calculated, but taken as 0.1 eV. The transitions between bands are smeared by 0.1 eV, and their lifetimes, which would smooth peaks and dips, are left out.", "A reflectance is a flat surface's at normal incidence, and the colour is that of its mirror reflection in daylight. They and ε are means over polarisations. The film is free-standing and has that mean ε, and the sunlight is AM1.5G. The sphere is far smaller than the wavelength, and a value for a range is a mean over photon energy.", "The lowest plasmon is taken as the first energy at which ε₁ rises through zero with an ε₂ under 2, or under 5 if that zero is sharp. The strongest peak of energy loss can lie far higher. Over 8 eV ε₁ often grazes zero, so the plasmon can be many eV wide, and another zero could have counted. Its energy hasn't been tested against measurement."], "values": {"unscreened_plasma_energy_of_free_electrons_eV": 4.14, "least_unscreened_plasma_energy_over_polarisations_eV": 1.8, "polarisation_of_plasmon_and_onset": "across c", "lowest_plasmon_eV": 11.28, "interband_onset_eV": null, "reflectance_percent": {"450 nm": 48, "550 nm": 53, "633 nm": 60, "650 nm": 61}, "permittivity_at_633_nm": {"ε1": -8.0, "ε2": 10}, "interband_ε2": {"0.5 eV": 23, "0.75 eV": 40, "1 eV": 28, "1.25 eV": 25, "1.5 eV": 19, "2 eV": 9.0, "3 eV": 3.9, "5 eV": 5.7}, "plasmonic_quality_−ε1/ε2_at_633_nm": 0.8, "colour_CIELAB": {"L*": 78, "a*": 5, "b*": 7, "C*": 8}, "sunlight_absorbed_by_an_opaque_piece_percent": 43, "daylight_through_a_10_nm_film_percent": 47, "width_of_hyperbolic_range_eV": 0.08, "absorption_of_a_small_sphere_in_water_um2_per_um3": {"400 to 700 nm": 33, "700 to 1350 nm": 6.2}, "mean_interband_ε2_from_800_to_2500_nm": 30}, "structure": {"cell": {"a": 4.378, "c": 18.086}, "sites": [["Ba", "3a", 0, 0, 0], ["Ir", "3a", 0, 0, 0.1798], ["Al", "3a", 0, 0, 0.52], ["Al", "3a", 0, 0, 0.8144]], "relaxed_in": "r²SCAN", "starting_structure": "a calculated one from the Alexandria database"}, "ground_state": {"method": "r²SCAN", "program": "dft", "energy_above_hull_meV_per_atom": 54, "magnetic_order": "none"}, "notes_on_the_results": {"notes": ["The free electrons' plasma energy is 4.14 eV (4.9 across c and 1.8 along c). The plasmon is given for light polarised across c, where the crystal conducts best. That polarisation's ε₁ first rises through zero at 3.30 eV, but with an ε₂ of 4.0 that is too damped to count as a plasmon. With such a loss a zero counts only if its width is under a fifth of its energy, and this one's width is 1.27 eV. The lowest zero that is sharp, or has little loss, is the plasmon at 11.28 eV.", "Up to 8 eV, the mean ε₂ of the transitions between bands has local peaks of 46 at 0.7 eV, 5.5 at 3.6 eV and 6.2 at 5.5 eV. For light polarised across c, the ε₂ of the transitions between bands is already over 1 at 0.3 eV, the lowest energy that is looked at, so no onset is given. A clear window, in which it stays under 1 just above the plasmon, is looked for only where the plasmon lies under 5 eV.", "At 633 nm, by axis, ε is −12 + 11i across c and 0.84 + 8.3i along c. Depending on the polarisation, it reflects 72% across c and 37% along c, a contrast of 35 points.", "Between 0.5 and 5 eV, a small sphere of it in water absorbs with its most prominent peak at 2.96 eV, where its cross-section for each volume is 63 μm² per μm³ and ε is −2.7 + 4.1i for the polarisation that absorbs most. The sphere's plasmon needs ε₁ near −3.5 and a small ε₂.", "From 0.38 eV to 0.46 eV the crystal is hyperbolic: ε₁ is negative for one polarisation and positive for another, and in both larger in size than ε₂. The loss matters least at 0.43 eV, where ε is −64 + 44i across c and 16 + 11i along c. Its lower end is set by the positive ε₁, and just beyond it ε is 8.7 + 9.7i along c. Its upper end is set by the negative ε₁, and just beyond it ε is −42 + 44i across c.", "The remaining notes are on the crystal's structure and ground state.", "The crystal lies 54 meV per atom above another structure of this formula, one built by analogy with a form of BaIrIn₂, in space group Cmcm."]}, "run_times": {"this_property": ["r²SCAN single point with independent-particle optics (4 atoms, 675 k-points, 56 bands, k·p interpolation between the k-points): 56 s on 4 vCPUs (Intel Xeon)."]}}